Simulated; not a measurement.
{"formula": "GeAs2O4", "space_group": "P2_1/c", "property": "point defect", "of": {"defect": "As vacancy", "site": ["As", "4e", 0.3775, 0.1403, -0.0005]}, "method": {"name": "r²SCAN supercell at one k-point, searched from several starting structures in PBEsol, corrected for its size, and set against HSE06's band edges", "program": "VASP 6.6.1, with our DFT code for the band edges and the permittivity, and pydefect 0.10.1 for the correction"}, "notes": ["Only the nearest neighbours are listed, so longer bonds may be left out.", "The remaining notes are on the crystal's structure and ground state.", "The gap in r²SCAN is typically 20 to 30% too narrow, by our tests."], "caution": "Some of these results are doubtful; see the notes after them.", "values": {"stable_charges": null, "transition_levels": null, "formation_energy_with_fermi_level_at_valence_band_top_eV": null, "formation_energy_with_fermi_level_in_mid_gap_eV": null}, "structure": {"cell": {"a": 6.948, "b": 11.802, "c": 5.835, "beta": 110.27}, "sites": [["Ge", "4e", 0.0034, 0.1766, 0.4376], ["As", "4e", 0.2713, 0.5867, 0.7144], ["As", "4e", 0.3775, 0.1403, -0.0005], ["O", "4e", 0.1661, 0.703, 0.5212], ["O", "4e", 0.1737, 0.2269, 0.8097], ["O", "4e", 0.2173, 0.0172, 0.972], ["O", "4e", 0.4613, 0.1056, 0.7471]], "relaxed_in": "r²SCAN", "starting_structure": "a guess, made by putting other elements into another crystal's structure, and relaxing or resizing it with learned potentials"}, "ground_state": {"method": "r²SCAN", "program": "our DFT code", "energy_above_hull_meV_per_atom": 147, "magnetic_order": "none"}, "notes_on_the_results": {"notes": ["Charges from +1 to −3 were calculated, in a supercell of 84 atoms whose images lie 10.5 Å apart. There, at one mean-value k-point, away from Γ, VASP relaxed 36 defect structures with PBEsol, and then, with r²SCAN, the best at each charge that the defect held. A relaxation stops, often at its first step in the second functional, once it is predicted to gain under 4 meV more in the first or 8 meV in the second, and that gain is counted. One that runs out of steps may have up to 50 meV left. The size correction (after Kumagai and Oba) uses a static permittivity of 7.8 to 16.6 by axis. Of two sites it is on the one that is lowest at a charge of −3, by 0.42 eV in PBEsol. Its other charges were started only there, and on another site its levels may differ.", "The band edges are HSE06's, by our DFT code, 4.0 eV apart. Aligned by the mean electrostatic potential, HSE06's valence-band top lies 0.36 eV below r²SCAN's, and its conduction-band bottom 0.37 eV above r²SCAN's, whose gap is 3.25 eV with the supercell's settings. Unless it is said below, a deep level stays put while those edges move, so its depth changes by that edge's shift.", "The defect's levels aren't settled, since at a charge of +1 the whole cell rearranged. Started from the same rearrangement, the perfect supercell gains nothing that matters in PBEsol, so the rearrangement is the defect's own, and reaches too far for this cell.", "The study goes on without counting those runs of the defect, so none of the numbers below is settled. As the Fermi level rises through the gap, the defect's charge goes from +1 to −1, then −3. (+1/−1) lies 1.20 eV above the valence-band top and 2.78 eV below the conduction-band bottom. It takes more than one electron at once, but there the charge 0 lies 0.06 eV higher, so near that a negative U isn't shown. (−1/−3) lies 1.82 eV above the valence-band top and 2.16 eV below the conduction-band bottom. It takes more than one electron at once, but there the charge −2 lies 0.10 eV higher, so near that a negative U isn't shown.", "At a charge of −3, one Ge atom nearby moves 1.7 Å towards the site, and then has 3 O at 1.84 to 2.00 Å. At a charge of −1, one Ge atom nearby moves 1.5 Å towards the site, and then has 3 O at 1.88 to 2.09 Å, while one other Ge atom moves 1.4 Å towards the site. At a charge of +1, one O atom nearby moves 2.0 Å, and then has 2 Ge at 1.78 to 1.89 Å, while 2 other O atoms move 1.2 to 1.7 Å.", "Formation energy, not settled: 0.82 eV with the Fermi level in mid-gap (0.74 eV at the valence-band top and −5.15 eV at the conduction-band bottom), under the conditions of growth that favour the defect most, with a chemical potential, counted from the element at 0 K, of 0.00 eV for As, in equilibrium with elemental As. Where the energy is below zero, the defect would form until it had moved the Fermi level. These energies put the crystal 147 meV per atom above its competing phases of other formulas, so it is taken as level with them, which narrows the chemical potentials' range or fixes them.", "At a charge of −1 the defect can capture an electron from the conduction-band bottom, which frees 2.06 eV. Its luminescence isn't settled, since its levels aren't, so these numbers are only for information. The atoms then move, by 16.3 amu^½ Å in mass-weighted distance, and give 2.25 eV to phonons, which is more than that, so it gives off no light. Of that relaxation, 0.15 eV is the correction for the cell's size, mostly for the ions' polarisation beyond it. The motion and its forces are only those within the cell. By the forces that set off that motion, the phonons' mean energy is 12 meV, and so the Huang–Rhys factor is 187. The two states' parabolas cross 0.00 eV up, which is the classical barrier to capture without light. Any error in HSE06's gap passes into these energies. This capture is at the level (−1/−2), 1.92 eV above the valence-band top and 2.06 eV below the conduction-band bottom. That isn't among the levels above, since the state at a charge of −2 misses being stable by 0.10 eV where it comes nearest. In that state, with one unpaired electron and 45% of the atoms' spin on one Ge, one Ge atom nearby moves 1.8 Å towards the site, and then has 3 O at 1.88 to 1.95 Å.", "At a charge of +1 at least one starting structure didn't settle, or rearranged the whole cell, and is left out. At a charge of −1 or above, the vacancy's holes can bond the anions around it in many ways. So further starting structures brought those anions together, or moved one towards the empty site. The most promising new structures, if any, were also relaxed in r²SCAN, and count where it finds them clearly lower. A still lower one isn't ruled out.", "These further numbers aren't settled. Another state at a charge of +1 isn't counted, since the whole cell rearranged. If it is counted, then by r²SCAN's own states, at +1, 0, −1, −2 and −3, (+1/−1) lies 1.70 eV above the valence-band top."], "on_the_method": {"known_error": "This sort of defect wasn't checked systematically, but donors' levels deeper than 0.1 eV were 0.4 eV from measured ones on average, and anion vacancies' 0.6 eV; formation energies were 0.5 eV off for Schottky and Frenkel pairs, nearly all in halides, and a like calculation of neutral oxygen vacancies was 0.8 eV off."}}, "run_times": {"this_property": ["Our DFT code, r²SCAN single point (28 atoms, 24 k-points): 35 s on 4 vCPUs (Intel Xeon).", "Our DFT code, HSE06 single point with band energies (28 atoms, 12 k-points, bands at 4 k-points): 1.8 min on 16 vCPUs (AMD EPYC).", "Our DFT code, r²SCAN single point with band energies (28 atoms, 48 k-points, bands at 4 k-points): 14 s on 16 vCPUs (Intel Xeon).", "Our DFT code, r²SCAN DFPT Γ-point phonons, permittivity and Born charges with their ground state (28 atoms, 24 k-points, further k-points of its own for the field's response): 50 s on 16 vCPUs (AMD EPYC).", "pydefect, finite-size charge corrections, 39 runs: 2 to 4 s each on 4 vCPUs, summing to 97 s.", "Its runs, timed or not, include those on the perfect crystal, and any on an element, but not those behind its hull of competing phases."]}}